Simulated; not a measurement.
{"formula": "V", "space_group": "Im-3m", "property": "sound speeds, the Debye temperature, and rough estimates of the thermal conductivity", "method": {"name": "Christoffel's equation for sound, starting from the crystal as relaxed in revPBE+D3", "program": "dft", "run_in": "revPBE+D3", "by_quantity": ["Debye temperature, longitudinal speed of sound, transverse speed of sound: revPBE+D3, from the elastic constants"], "in_general": "The elastic constants, from strained cells in the ground state's own method, give the speeds and the Debye temperature. Cahill's model gives the conductivity of a glass, and Slack's formula a rough one for the crystal, with no scattering calculated and the anharmonicity guessed from Poisson's ratio. In our test on 51 measured crystals, with r²SCAN's elastic constants, Slack's was typically off by a factor of 2.6, either way. The ground state's own program gives the stresses. Our own scripts fit the elastic constants to them, and apply the published formulas."}, "values": {"longitudinal_sound_speed_of_a_polycrystal_in_km/s": 6.24, "shear_sound_speed_of_a_polycrystal_in_km/s": 2.51, "Debye_mean_of_the_sound_speeds_in_km/s": 2.78, "highest_sound_speed_in_any_direction_in_km/s": 6.79, "lowest_sound_speed_in_any_direction_in_km/s": 2.01, "acoustic_impedance_of_a_polycrystal_in_MRayl": 42.1, "Debye_temperature_from_the_elastic_constants_in_K": 356, "least_lattice_thermal_conductivity_at_300_K_by_Cahill's_model_in_W/(m_K)": 0.98, "lattice_thermal_conductivity_at_300_K_by_Slack's_formula_in_W/(m_K)": null}, "structure": {"cell": {"a": 2.926}, "sites": [["V", "2a", 0, 0, 0]], "relaxed_in": "revPBE+D3", "starting_structure": "a measured one from the Crystallography Open Database"}, "notes_on_the_results": {"notes": ["Sound, from the elastic constants by the DFT code's revPBE+D3: in a polycrystal 6.24 km/s lengthwise and 2.51 in shear, from a bulk modulus of 207 GPa, a shear modulus of 42.4 GPa and a density of 6.75 g/cm³. Its acoustic impedance is 42.1 MRayl.", "The three waves' speeds in km/s are 6.79, 2.01 and 2.01 along a. Over all directions they range from 2.01 to 6.79.", "Debye temperature: 356 K, from a mean speed of 2.78 km/s, which is over the single crystal's directions and weights the slowest waves most.", "Cahill's model gives 0.98 W/(m K) at 300 K for the conductivity that its lattice would have as a glass, which is roughly the least that it could have.", "In revPBE+D3 it is a metal, whose electrons carry and scatter heat, so Slack's estimate is left out."]}, "run_times": {"this_calculation": ["revPBE+D3 relaxation in a fixed cell for the elastic constants, 2 runs (1 atom, 32×32×32 k-mesh, 1 step): 6 to 7 s each on 4 vCPUs (AMD EPYC)."]}}